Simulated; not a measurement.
{"formula": "Bi2Mo3O12", "space_group": "P2_1/c", "property": "band gap under pressure", "method": {"name": "r²SCAN, from cells of slightly less and more volume with the shape and atoms relaxed, at 0 K", "program": "dft", "known_error": "In our tests of r²SCAN on nine mostly stiff crystals without moments, the gap's dE/d ln V was on average 1.0 eV from the measured one and its dE/dP 7 meV per GPa, though a soft crystal's error per GPa can be many times that."}, "notes": ["The slopes leave out spin–orbit coupling, which can change them.", "The remaining notes are on the crystal's structure and ground state.", "With spin–orbit coupling a gap in r²SCAN is usually too narrow, so it needn't be nearer the real one than the gap without."], "caution": "The crystal's structure or ground state is in some doubt; see the notes after the results.", "structure": {"cell": {"a": 7.709, "b": 11.463, "c": 11.951, "beta": 114.61}, "sites": [["Bi", "4e", 0.09, 0.1294, 0.4181], ["Bi", "4e", 0.2634, 0.6329, 0.7562], ["Mo", "4e", 0.0435, 0.6139, 0.4191], ["Mo", "4e", 0.2601, 0.1321, 0.8006], ["Mo", "4e", 0.4241, 0.6501, 0.1073], ["O", "4e", 0.0444, 0.2087, 0.8007], ["O", "4e", 0.0606, 0.0542, 0.2394], ["O", "4e", 0.1276, 0.2108, 0.0783], ["O", "4e", 0.1345, 0.5493, 0.5777], ["O", "4e", 0.1564, 0.0584, 0.6603], ["O", "4e", 0.2219, 0.6962, 0.1489], ["O", "4e", 0.2319, 0.7043, 0.4328], ["O", "4e", 0.2962, 0.5606, 0.9791], ["O", "4e", 0.3035, 0.0289, 0.9111], ["O", "4e", 0.3754, 0.2069, 0.4284], ["O", "4e", 0.4568, 0.0503, 0.2799], ["O", "4e", 0.4881, 0.185, 0.7973]], "relaxed_in": "r²SCAN", "starting_structure": "a calculated one from the Materials Project"}, "values": {"gap_slope_with_pressure_meV_per_GPa": -99.9, "gap_slope_with_log_volume_eV": 5.02, "least_direct_gap_slope_with_log_volume_eV": 4.52, "hydrostatic_bulk_modulus_GPa": 50.3}, "ground_state": {"method": "r²SCAN", "program": "dft", "energy_above_hull_meV_per_atom": 0, "band_gap_eV": 2.9, "band_gap_with_spin_orbit_eV": 2.73, "magnetic_order": "none"}, "notes_on_the_results": {"notes": ["With 2% less and more volume (steps of 0.02 in ln V), and the shape and atoms relaxed, the pressure changes by +1.11 and −0.90 GPa, which is a bulk modulus of 50.3 GPa. Each 1% of volume changes a by 0.17%, b by 0.34% and c by 0.37%, and the angles too.", "The r²SCAN gap changes by −102 meV when squeezed and by +99 meV when stretched, so dE/d ln V is 5.02 eV and dE/dP is −99.9 meV per GPa.", "The least direct gap changes by −91 meV when squeezed and by +90 meV when stretched, so its dE/d ln V is 4.52 eV and its dE/dP is −90.0 meV per GPa.", "The remaining notes are on the crystal's structure and ground state.", "The ground state's band edges weren't searched for again with spin–orbit coupling, so its gap with that may be too wide.", "Without spin–orbit coupling, a wide gap in r²SCAN of an oxide of Bi is typically within about 10% of the measured edge of absorption."]}, "run_times": {"this_property": ["r²SCAN relaxation in a fixed cell, 9 runs (68 atoms, 40 k-points): from 1.7 min (4 steps) to 3.7 min (7 steps) on 16 vCPUs (AMD EPYC), summing to 22 min.", "r²SCAN single point with band energies, 3 runs (68 atoms, 12 k-points, bands at 26 k-points): 31 to 38 s each on 16 vCPUs (AMD EPYC), summing to 1.7 min.", "Together these used 6.4 vCPU-hours."]}}